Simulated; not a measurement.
{"formula": "Li4CrTaO6", "space_group": "C2", "property": "magnetocrystalline anisotropy and orbital moments", "method": {"name": "r²SCAN with spin–orbit coupling, in the projected form, by second variation", "program": "dft", "known_error": "On insulators with first-row d³ or high-spin d⁵ ions in our tests, it missed the measured anisotropy by up to 0.35 meV per magnetic atom. On eight of those in the DFT code, second variation missed by up to 0.13 meV, which was half of that crystal's measured value, and gave the wrong sign for one with a tiny anisotropy. r²SCAN has no unique form for spins that can tilt. On 60 random magnets with small cells, in the DFT code but with older PAW data and coarser k-meshes, the spin–orbit part in its multicollinear form, which we trust less, differed from the projected form's by a median of 21%, and had the other sign for 6. In the projected form, second variation came within 10% of self-consistent runs for 56 of the 58 of those that had both."}, "notes": ["These values belong to the calculated collinear order, which may well not be the real one, and another order would have others.", "Spin–orbit coupling is added to the collinear state by second variation. In r²SCAN the spin moments within atomic spheres are Cr ±2.39 μB. This calculation leaves out the U, so its moments and gap differ from the ground state's. Without spin–orbit coupling, and on a rough k-mesh, the gap is about 3.1 eV.", "With so heavy an element, second variation can be a third off a self-consistent result.", "The anisotropy is for 0 K, and includes the dipolar energy. We haven't tested the orbital moments against measurements.", "The remaining notes are on the crystal's structure and ground state.", "In our tests on oxides, the gap in r²SCAN with a U missed measured ones by 0.5 eV on average, and was about as often too wide as too narrow.", "r²SCAN+U can choose the wrong magnetic order, or give one to a crystal that really has none."], "caution": "Some of these results are doubtful; see the notes after them.", "values": {"anisotropy_constant_MJ_per_m3": 0.0083, "anisotropy_energy_meV_per_magnetic_atom": 0.0057, "easy_axis": "b", "hard_axis": "[0.21 0 1]", "direction_is_clear_of_the_known_error": false, "orbital_moments_μB": {"spins along b": {"Cr": -0.022}, "spins along [1 0 0.13]": {"Cr": -0.022}}}, "structure": {"cell": {"a": 5.108, "b": 8.842, "c": 5.108, "beta": 109.46}, "sites": [["Li", "2a", 0, 0, 0], ["Li", "2a", 0, 0.3168, 0], ["Li", "2a", 0, 0.6754, 0], ["Li", "2b", 0, 0.1611, 0.5], ["Cr", "2b", 0, 0.8292, 0.5], ["Ta", "2b", 0, 0.4951, 0.5], ["O", "4c", 0.2249, 0.6612, 0.7339], ["O", "4c", 0.2465, 0.4861, 0.2709], ["O", "4c", 0.2481, 0.8386, 0.2691]], "relaxed_in": "r²SCAN+U (U = 1 eV on Cr)", "starting_structure": "a calculated one from the Open Quantum Materials Database"}, "ground_state": {"method": "r²SCAN+U", "program": "dft", "energy_above_hull_meV_per_atom": 11, "magnetic_order": "antiferromagnetic", "kind_of_order_is_decided_in_this_method": false}, "notes_on_the_results": {"notes": ["In the calculated order, spins are opposed in 1/4 of the Cr–Cr pairs at 5.11 Å and in all at 5.90 Å. The real crystal's pattern can be another.", "The easiest direction comes out as b. Spins along [1 0 0.13] cost 0.0057 meV per magnetic atom more, and along [0.21 0 1], the hardest, 0.0295. The barrier between the first two is K = 0.0083 MJ/m³. K is less than semilocal functionals usually miss by in an insulator, so which direction is easier isn't settled.", "In meV per magnetic atom, the energy along [1 0 0.13] less that along b is made of +0.0047 from spin–orbit coupling in second variation and +0.0009 from the dipolar fields between the atoms (without a sample's shape). Half the change in each element's spin–orbit energy is Li +0.0000, Cr +0.0028, Ta +0.0020, O −0.0002. That splits what two elements cause together equally between them, and would add up to the first part if second order were exact.", "Orbital moments are means over a site's atoms, projected on orthogonalised (Löwdin) atomic orbitals, in second variation, and positive where parallel to the atom's spin.", "The dipolar part is summed over the spin density of the run without spin–orbit coupling. It leaves out each atom's field on itself, taking an atom to be all the points that lie nearest to it. With touching spheres as the atoms, it would be +0.0010 meV per magnetic atom, in place of +0.0009.", "In its projected form, r²SCAN sees the spin density only along the direction that is being tested, so a tilt of the spins away from that direction has no exchange field.", "The finest k-mesh has 336 points, with a smearing of 0.05 eV. The directions are compared by their free energies at that smearing. The PAW data and the cutoff, of 594 eV, are the defaults of the DFT code.", "The remaining notes are on the crystal's structure and ground state.", "The magnetic order is undecided, since the lowest states are too close to rank with confidence.", "The gap depends on the order: in r²SCAN+U and on the same k-points, another state, with a net moment of 3.0 μB per formula unit, has a gap that is 0.24 eV narrower."]}, "run_times": {"this_property": ["r²SCAN single point (24 atoms, 42 k-points, spin-polarised): 69 s on 4 vCPUs (Intel Xeon).", "NumPy and SciPy, dipolar sum over the spin density: 26 s on 4 vCPUs (Intel Xeon).", "r²SCAN single point with force-theorem magnetic anisotropy, continued from the converged state, 2 runs (24 atoms, 42 k-points, spin-polarised): 3.0 min and 11 min (336-point k-mesh for the non-self-consistent bands) on 4 vCPUs (Intel Xeon).", "Together these used 62 vCPU-minutes."]}}